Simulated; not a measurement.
{"fragment": "Ru(cyclo[CCHCHCHCH])", "formula": "RuC5H4", "face": "RuAl(110)", "about": "Part of a network of reactions for the thermal atomic layer deposition of RuAl on itself. The slab was cut from the crystal at rev-vdW-DF2's lattice (a = 2.993 Å), and is 6.3 Å thick, with its lowest 50% of atoms held and Al and Ru outermost. In rev-vdW-DF2 its surface energy is 42% above that of the lowest face that was tried, (100), at chemical potentials midway between those of the film's equilibria with its two neighbouring solids. In rev-vdW-DF2's tests of this slab with Cl, CO and an adatom, a finer k-mesh than the energies' moved an energy of adsorption by up to 0.007 eV (0.4%), a wider cell (where the site was the same) by 0.01 eV (0.6%), and more held layers by 0.05 eV (2.7%), where the percentages are of those energies' mean size. The clean slab has no moment in rev-vdW-DF2, but r²SCAN+rVV10 has a magnetic state that is 1 meV an atom lower, which isn't used.", "method": "Plane-wave PAW DFT. rev-vdW-DF2 made the structures and vibrations, from starts that learned potentials proposed, and r²SCAN+rVV10, optB88-vdW and RPBE are single points on those structures. optB88-vdW is close kin to rev-vdW-DF2, so their agreement shows little, and RPBE has no dispersion, so it binds large fragments too weakly. A star marks what is adsorbed. Each fragment is alone in its cell on a clean face, where a film that grows is crowded and rough. Energies are electronic, with no zero-point energy unless they say so. The slab is Al32Ru32, with its lowest 32 atoms held, in a cell of 1.01 nm² by 25 Å, with a dipole correction. Its k-mesh is 2×2 shifted for structures and 3×3 for energies, which are extrapolated from a Gaussian smearing of 0.2 eV. Each energy had a search for lower electronic states. rev-vdW-DF2's also tested for a magnet, and the other methods have spin only where it found one. Free molecules and solids were relaxed in rev-vdW-DF2 too, in cells and meshes of their own, and each method has one cutoff for them and the slab. Atoms count as bonded within 1.22 times the sum of their covalent radii plus 0.1 Å, and hollows of different stacking aren't told apart. Wavenumbers are with the slab held still, so by the reduced mass the stretch of a bond to one of its atoms is too low, by up to about half where that atom is much the lighter.", "search": "The learned potential PET-MAD relaxed 112 starts, which were made by docking it at random sites. It then tried 96 changes to the lowest. Another learned potential relaxed 144 more starts. DFT relaxed 4 of the proposed structures.", "known_errors": ["Against 9 binding energies of H, O and small molecules on Ru, Rh and Ir, derived from measurements, the mean absolute error was 0.33 eV (29% of the mean size) in rev-vdW-DF2, 0.49 (43%) in r²SCAN+rVV10, 0.33 (29%) in optB88-vdW and 0.29 (25%) in RPBE. In rev-vdW-DF2, all of them were too strong. RPBE's error is mostly that of NH₃ and two alkanes, which it binds too weakly or not at all. In rev-vdW-DF2, 7 differences between them of over 0.2 eV (0.61 on average) were 25% off, and 100% had the right sign. So rev-vdW-DF2 missed our pass mark (0.2 eV and 25%, with differences under 50% off and 85% right in sign). Trends between faces are barely tested. No measured case had a halogen, a precursor or a large ligand, or was on Mo or a compound.", "In all 26 whole reactions that were checked against tabulated enthalpies (of metal halides, carbonyls and RuO₄), all four methods put the way from the gaseous precursor to the film too far uphill, by a mean 1.6 to 1.9 eV a molecule (47% to 57% of the mean size). Their spread doesn't show this error, and how it's shared among the steps is unknown.", "A random 75 early fragments were searched again, about three times as hard and from another seed. In rev-vdW-DF2 that found a state over 0.1 eV lower (3% of a mean formation energy) in 6 of them, by at most 0.8 eV. The larger ones among them had had about 50 to 65 starts on PET-MAD, where later ones have 112."], "first_starts_that_became_something_else_on_PET-MAD": {"Ru(CHCHCHCHC)*": 2, "Ru(cyclo[CCCHCHCH])* + H*": 2}, "formation_energy_eV": {"reaction": "Ru(solid) + 5 CH4(g) → Ru(cyclo[CCHCHCHCH])* + 8 H2(g)", "rev-vdW-DF2": 5.47, "r²SCAN+rVV10": 6.09, "optB88-vdW": 5.52, "RPBE": 7.02, "range": "1.55 eV, 26% of their mean size (0.62 eV without RPBE)", "signs": "agree"}, "in_rev-vdW-DF2": {"bonded": "Ru to 1 Al and 2 Ru; C to 1 Al; C to 1 Ru (×4)", "bonds_to_the_slab_Å": {"Ru1–Ru(s)": [2.4, 2.4], "Ru1–Al(s)": [2.51], "C2–Al(s)": [2.28], "C3–Ru(s)": [2.26], "C5–Ru(s)": [2.25], "C7–Ru(s)": [2.25], "C9–Ru(s)": [2.26]}, "own_bonds_Å": {"Ru1–C2": 1.95, "C2–C3": 1.48, "C3–C5": 1.44, "C5–C7": 1.49, "C2–C9": 1.48, "C7–C9": 1.44}, "bader_charge_e": -0.92, "bader_charges_e": {"Ru1": -0.12, "C2": -0.4, "C3": -0.15, "C5": -0.14, "C7": -0.14, "C9": -0.15}, "work_function_eV": {"clean": 4.91, "with_it": 4.39}, "d_band_centre_of_the_bonded_atoms_when_clean_eV": -0.83, "largest_move_of_a_slab_atom_Å": 0.17, "wavenumbers_cm-1": "98 119 137 195 240 287 301 331 374 558 591 736 760 761 780 852 853 929 985 997 1042 1088 1219 1270 1296 1334 3077 3085 3095 3099", "poses_and_their_eV_above_it_on_the_structures_mesh": [["Ru to 1 Al and 2 Ru; C to 1 Al; C to 1 Ru (×4)", 0.0], ["Ru to 1 Al and 2 Ru; C to 1 Al and 1 Ru; C to 2 Ru; H to 1 Ru; C to 1 Ru (×3)", 0.27], ["Ru to 2 Al and 2 Ru; C to 1 Ru", 0.48]], "structure_Å": "Ru1 0.00 0.00 1.78; C2 1.56 -1.10 2.14; C3 1.60 -2.59 2.17; H4 0.78 -3.17 2.58; C5 2.97 -3.01 2.21; H6 3.30 -3.93 2.71; C7 3.83 -1.80 2.21; H8 4.80 -1.80 2.71; C9 2.97 -0.65 2.17; H10 3.25 0.33 2.57; Al(s) 1.35 -0.95 -0.12; Ru(s) 0.42 1.58 0.03; Ru(s) -1.35 -0.93 0.03; Ru(s) 2.18 -3.38 0.14; Ru(s) 3.91 -0.93 0.14"}, "notes_on_the_results": {"doubts": ["It has a ring that lies on the slab, and holds its Ru by only one carbon, so it's well on the way to splitting."]}, "run_times": ["a search for a fragment's poses with the learned potential PET-MAD (74 atoms): 521 s on 16 vCPUs (AMD EPYC).", "relaxations with a learned potential, and not DFT (74 atoms): 29 s on one shared H100.", "rev-vdW-DF2 relaxation of a slab, 5 runs (64 to 74 atoms): 22 to 153 s each on 16 vCPUs (AMD EPYC, Intel Xeon).", "rev-vdW-DF2 single point on a slab, with a search for lower electronic states, 3 runs (64 to 74 atoms): 15 to 615 s each on 16 vCPUs (AMD EPYC, Intel Xeon).", "r²SCAN+rVV10 single point on a slab, with a search for lower electronic states, 2 runs (64 to 74 atoms): 129 to 202 s each on 16 vCPUs (AMD EPYC, Intel Xeon).", "optB88-vdW single point on a slab, with a search for lower electronic states, 2 runs (64 to 74 atoms): 29 to 136 s each on 16 vCPUs (AMD EPYC, Intel Xeon).", "RPBE single point on a slab, with a search for lower electronic states, 2 runs (64 to 74 atoms): 24 to 44 s each on 16 vCPUs (AMD EPYC, Intel Xeon).", "rev-vdW-DF2 force constants of an adsorbate by finite differences in the DFT code, 2 runs (74 atoms): 446 to 485 s each on 16 vCPUs (AMD EPYC, Intel Xeon)."]}